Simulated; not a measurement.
{"formula": "CaNb2O6", "space_group": "Pbcn", "property": "relaxed structure and ground state", "method": {"name": "r²SCAN", "program": "dft", "in_general": "The crystal is relaxed with density functional theory in a plane-wave PAW code, using r²SCAN, a meta-GGA functional, with spin. DFT starts from a learned potential's guess (PET-MAD or PET-OMat) where that lies near the starting structure, and from the starting structure too where the guess goes far. A few collinear magnetic orders are tried wherever a moment survives, and the relaxation keeps the starting symmetry unless such an order lowers it. All this is at 0 K, for perfectly ordered crystals, without zero-point energy, spin–orbit coupling, a Hubbard U or long-range dispersion forces."}, "structure": {"cell": {"a": 15.001, "b": 5.784, "c": 5.218}, "sites": [["Ca", "4c", 0, 0.2221, 0.25], ["Nb", "8d", 0.1651, 0.3138, 0.7009], ["O", "8d", 0.0884, 0.0986, 0.5954], ["O", "8d", 0.0997, 0.4304, 0.9916], ["O", "8d", 0.243, 0.3599, 0.3766]], "relaxed_in": "r²SCAN", "starting_structure": "a measured one from the Crystallography Open Database", "before_relaxation": {"space_group": "Pbcn", "cell": {"a": 14.926, "b": 5.752, "c": 5.204}, "sites": [["Ca", "4c", 0, 0.2244, 0.25], ["Nb", "8d", 0.1653, 0.3166, 0.7013], ["O", "8d", 0.0893, 0.0997, 0.596], ["O", "8d", 0.1003, 0.428, 0.9944], ["O", "8d", 0.2424, 0.3649, 0.3734]]}}, "values": {"volume_Å3_per_atom": 12.58, "density_g_per_cm3": 4.72, "formation_energy_eV_per_atom": -3.127, "cohesive_energy_eV_per_atom": 6.68, "band_gap_eV": 4.22, "least_direct_gap_eV": 4.31, "magnetic_order": "none"}, "measured": ["Measured at an unlisted temperature: a = 14.926 Å, b = 5.752 Å and c = 5.204 Å (Cummings and Simonsen, American Mineralogist 55, 90, 1970; COD 9000191). The relaxed volume is 1.3% larger. In the measured cell, the relaxed fractional coordinates put every atom within 0.04 Å of its measured place."], "notes_on_the_results": {"notes": ["Relaxed CaNb₂O₆: space group Pbcn, 36 atoms in the primitive cell, 12.58 Å³ per atom, 4.72 g/cm³", "Neighbours: Ca has 8 O (4 at 2.35, 2 at 2.42 and 2 at 2.80 Å). Nb has 6 O (5 at 1.78 to 2.08 and 1 at 2.40 Å) [NbO₆ octahedron, uneven bonds, angles 71 to 104°]. O1 has 1 Nb at 1.78 Å and 2 Ca at 2.35 and 2.42 Å. O2 has 2 Nb at 1.93 and 2.08 Å (115° apart) and 2 Ca at 2.35 and 2.80 Å. O3 has 3 Nb (1 at 1.94, 1 at 2.07 and 1 at 2.40 Å, the nearest two 136° apart). The shortest Nb–Nb distance is 3.38 Å, Ca–Nb 3.46 Å and Ca–Ca 3.66 Å.", "Formation energy: −3.127 eV per atom, from fcc Ca (space group Fm-3m), bcc Nb (space group Im-3m) and O₂ molecules.", "Cohesive energy: 6.68 eV per atom, from free atoms. The elements' own are Ca 2.08, Nb 6.43, O 2.84. The calculated values leave out spin–orbit coupling, which lowers the cohesive energy of this crystal by 0.02 eV per atom, to 6.66. That estimate has only the changes in the elements' own cohesive energies.", "Magnetism: no moments survive from a start with parallel spins.", "Band gap (r²SCAN): 4.22 eV, indirect, from a point near k = (0, 0, 0.32) to Γ. The least direct gap is 4.31 eV, at Γ. Here k is in the reciprocal axes of the conventional cell."]}, "run_times": {"this_calculation": ["r²SCAN single point, 2 runs (36 atoms): 9 s (100 k-points) and 17 s (24 k-points, spin-polarised) on 16 vCPUs (AMD EPYC).", "r²SCAN relaxation (36 atoms, 24 k-points, 8 steps): 72 s on 16 vCPUs (Intel Xeon).", "r²SCAN single point with band energies, 2 runs (36 atoms, 24 k-points): 13 s (bands at 48 k-points) and 16 s (bands at 11 k-points) on 16 vCPUs (AMD EPYC).", "Together these used 34 vCPU-minutes."]}}